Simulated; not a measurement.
{"formula": "GaPO4", "space_group": "P3_121", "property": "elastic stiffness", "method": {"name": "r²SCAN, from the stresses under strains of about 1% with the atoms relaxed, at 0 K", "program": "dft", "known_error": "In our tests of r²SCAN on semiconductors and insulators without moments, the bulk modulus was typically 6% from the measured one (167 crystals), and the shear modulus 4%, mostly too high (57)."}, "notes": ["The constants are the independent ones, in Voigt's notation, with x along a and y in the plane of a and b.", "The first three moduli are a polycrystal's, as Hill's means of Reuss's and Voigt's bounds, and they give the sound speeds and the Debye temperature. The hydrostatic bulk modulus is a single crystal's, in the limit of zero pressure. The minimum conductivity is Cahill's estimate of what vibrations alone would carry in the same solid fully disordered, at high temperature, and isn't the crystal's.", "An elastically stable crystal can still have unstable vibrations.", "The remaining notes are on the crystal's structure and ground state.", "The gap in r²SCAN is typically 20 to 30% too narrow, by our tests."], "structure": {"cell": {"a": 4.905, "c": 11.081}, "sites": [["Ga", "3a", 0.4562, 0, "1/3"], ["P", "3b", 0.4561, 0, "5/6"], ["O", "6c", 0.0887, 0.681, 0.2746], ["O", "6c", 0.1345, 0.726, 0.7951]], "relaxed_in": "r²SCAN", "starting_structure": "a measured one from the Crystallography Open Database"}, "values": {"bulk_modulus_GPa": 41.7, "shear_modulus_GPa": 29.4, "young_modulus_GPa": 71.3, "poisson_ratio": 0.21, "elastically_stable": true, "elastic_constants_GPa": {"C11": 66.6, "C12": 21.9, "C13": 25.2, "C33": 106, "C44": 37.5, "C14": 4.1}, "density_g_per_cm3": 3.55, "hydrostatic_bulk_modulus_GPa": 40.7, "bulk_modulus_bounds_GPa": [40.7, 42.6], "shear_modulus_bounds_GPa": [28.1, 30.6], "universal_anisotropy_index": 0.48, "bulk_over_shear_modulus": 1.42, "young_moduli_along_x_y_z_GPa": [55.7, 55.7, 91.4], "linear_compressibilities_along_x_y_z_per_TPa": [9.96, 9.96, 4.71], "longitudinal_sound_speed_km_per_s": 4.77, "transverse_sound_speed_km_per_s": 2.87, "mean_sound_speed_km_per_s": 3.18, "debye_temperature_K": 404, "minimum_lattice_thermal_conductivity_W_per_m_K": 1.1}, "measured": ["The measured hardness is 7.06 GPa, a Vickers hardness, by indentation, on a single crystal (Hirano and Kim, Journal of Materials Science, 1990).", "The measured elastic constants are C₁₁ = 66.6 GPa, C₁₂ = 21.8 GPa, C₁₃ = 24.9 GPa, C₃₃ = 102.1 GPa, C₄₄ = 37.7 GPa and C₆₆ = 22.5 GPa (quoted by Labéguerie et al., Physical Review B, 2010).", "A hardness depends on the load, and on the sample's defects and grain size.", "Crystals usually soften as they warm, so a modulus that is measured at room temperature tends to lie below the true one at 0 K.", "Measured: C11 66.52 GPa (single crystal, Brillouin scattering).", "Measured: C11 63.84 GPa (single crystal, 298 K, piezoelectric resonance).", "Measured: C12 21.81 GPa (alpha-quartz type, single crystal, 298 K).", "Measured: C12 21.04 GPa (single crystal, Brillouin scattering).", "Measured: C13 24.87 GPa (alpha-quartz type, single crystal, 298 K).", "Measured: C33 103.9 GPa (single crystal, Brillouin scattering).", "Measured: C33 102.13 GPa (alpha-quartz type, single crystal, 298 K).", "Measured: C44 38.01 GPa (single crystal, Brillouin scattering).", "Measured: C44 37.66 GPa (alpha-quartz type, single crystal, 298 K).", "Measured: density 3570 kg/m³.", "Measured: density 3.567 g/cm³ (trigonal)."], "ground_state": {"method": "r²SCAN", "program": "dft", "energy_above_hull_meV_per_atom": 0, "magnetic_order": "none"}, "run_times": {"this_property": ["r²SCAN relaxation in a fixed cell for the elastic constants, 5 runs (18 atoms, 108 k-points): from 11 s (2 steps) to 46 s (7 steps) on 16 vCPUs (AMD EPYC), summing to 2.8 min."]}}